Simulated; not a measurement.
{"formula": "NiAs2", "space_group": "Pnnm", "property": "electric field gradients and quadrupole couplings", "method": {"name": "r²SCAN", "program": "our DFT code", "known_error": "In our tests on 74 crystals, 83 quadrupole couplings of various elements lay typically 10% from the measured ones, and within 25% four times in five, though small ones can be far off."}, "notes": ["The gradients are for atoms at rest. Vzz is the tensor's principal value of largest size. A coupling is the size of eQVzz/h, for the isotope's tabulated quadrupole moment Q (Stone, IAEA, INDC(NDS)-0833, 2021).", "The gradient at Ni is less sure than the known error says. In our repeats of gradients over 0.3 × 10²¹ V/m² that passed our other checks, our DFT code's and VASP's sizes differed by over a quarter at 17 of 48 sites of Ni and 12 of 44 of Ir, against 4% of all others."], "caution": "Some of these results are doubtful; see the notes after them.", "structure": {"cell": {"a": 4.757, "b": 5.772, "c": 3.553}, "sites": [["Ni", "2a", 0, 0, 0], ["As", "4g", 0.2044, 0.3703, 0]], "relaxed_in": "r²SCAN", "starting_structure": "a measured one from the Crystallography Open Database"}, "values": {"sites": {"Ni": {"Vzz_1e21_V_per_m2": 0.72, "asymmetry": 0.38, "isotope": "61Ni", "quadrupole_coupling_size_MHz": 2.82, "highest_NQR_line_MHz": 1.44}, "As": {"Vzz_1e21_V_per_m2": 7.03, "asymmetry": 0.38, "Vzz_axis": "towards a neighbouring As", "isotope": "75As", "quadrupole_coupling_size_MHz": 52.9, "highest_NQR_line_MHz": 27.1}}}, "ground_state": {"method": "r²SCAN", "program": "our DFT code", "energy_above_hull_meV_per_atom": 0, "magnetic_order": "none"}, "notes_on_the_results": {"notes": ["By Löwdin's projections, As's p orbital along the axis of Vzz holds 1.03 electrons, and the two across it 1.21 each on average. These counts move charge from anions to cations, so they compare only between sites with like neighbours, and to about 0.03 electron. So small an imbalance says little about the gradient.", "At Ni, a coarser mesh of k-points may change the gradient by up to a quarter, or by 0.04 × 10²¹ V/m² where it is small."]}, "run_times": {"this_property": ["Our DFT code, r²SCAN single point with electric field gradients (6 atoms, 3,840 k-points): 22 s on 16 vCPUs (AMD EPYC).", "Our DFT code, r²SCAN single point with electric field gradients (6 atoms, 1,872 k-points): 44 s on 4 vCPUs (AMD EPYC).", "Our DFT code, r²SCAN single point (6 atoms, 924 k-points): 14 s on 4 vCPUs (AMD EPYC).", "Together these used 9.7 vCPU-minutes."]}}